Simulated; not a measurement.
{"series": "Al(CH3CH(CH2)CH3)Cl2* (CH3CH(CH2)CH3 is isobutyl, C4H9), on the clean faces of conductors", "what_changes": "the face", "about": "These values are gathered from the members' own records, and the series may have further members that aren't given here. A pair of members is compared in the methods that have both. The methods disagree on it if two put it in opposite orders, each by more than any stated margin, and it's otherwise too close to tell if one is within that margin. Signs are counted likewise. A percentage is null where the mean size is within the margin. Agreement between methods doesn't show that they're right.", "quantities": [{"quantity": "the energy of Al(CH3CH(CH2)CH3)Cl2(g) → Al(CH3CH(CH2)CH3)Cl2*, in eV", "methods_and_checks": ["Plane-wave PAW DFT. rev-vdW-DF2 made the structures and vibrations, from starts that learned potentials proposed, and r²SCAN+rVV10, optB88-vdW and RPBE are single points on those structures. optB88-vdW is close kin to rev-vdW-DF2, so their agreement shows little, and RPBE has no dispersion, so it binds large fragments too weakly. A star marks what is adsorbed. Each fragment is alone in its cell on a clean face, where a film that grows is crowded and rough. Energies are electronic, with no zero-point energy unless they say so. Against 9 binding energies of H, O and small molecules on Ru, Rh and Ir, derived from measurements, the mean absolute error was 0.33 eV (29% of the mean size) in rev-vdW-DF2, 0.49 (43%) in r²SCAN+rVV10, 0.33 (29%) in optB88-vdW and 0.29 (25%) in RPBE. In rev-vdW-DF2, all of them were too strong. RPBE's error is mostly that of NH₃ and two alkanes, which it binds too weakly or not at all. In rev-vdW-DF2, 7 differences between them of over 0.2 eV (0.61 on average) were 25% off, and 100% had the right sign. So rev-vdW-DF2 missed our pass mark (0.2 eV and 25%, with differences under 50% off and 85% right in sign). Trends between faces are barely tested. No measured case had a halogen, a precursor or a large ligand, or was on Mo or a compound. In all 26 whole reactions that were checked against tabulated enthalpies (of metal halides, carbonyls and RuO₄), all four methods put the way from the gaseous precursor to the film too far uphill, by a mean 1.6 to 1.9 eV a molecule (47% to 57% of the mean size). Their spread doesn't show this error, and how it's shared among the steps is unknown."], "members": [{"member": "Al₃Sc(111)", "rev-vdW-DF2": -1.92, "r²SCAN+rVV10": -1.98, "optB88-vdW": -1.98, "RPBE": -0.61}, {"member": "Al₃Ta(110)", "rev-vdW-DF2": -2.16, "r²SCAN+rVV10": -2.28, "optB88-vdW": -2.19, "RPBE": -0.97}, {"member": "Al₃Ti(110)", "rev-vdW-DF2": -1.92, "r²SCAN+rVV10": -1.99, "optB88-vdW": -1.94, "RPBE": -0.76}, {"member": "CoAl(110)", "note": "In DFT 2 of its 5 starts didn't stay whole, and the lowest of those became Al(CH3CH(CH2)CH3)Cl* + Cl*, so this minimum may be a high and short-lived one, whose energy is no guide to how strongly the face binds it.", "rev-vdW-DF2": -2.01, "r²SCAN+rVV10": -2.18, "optB88-vdW": -2.06, "RPBE": -0.5}, {"member": "D0₂₃-ZrAl₃(110)", "rev-vdW-DF2": -2.1, "r²SCAN+rVV10": -2.19, "optB88-vdW": -2.12, "RPBE": -0.94}, {"member": "IrAl(110)", "rev-vdW-DF2": -2.16, "r²SCAN+rVV10": -2.39, "optB88-vdW": -2.21, "RPBE": -0.77}, {"member": "NiAl(100)", "rev-vdW-DF2": -2.71, "r²SCAN+rVV10": -2.88, "optB88-vdW": -2.82, "RPBE": -1.59}, {"member": "NiAl(110)", "rev-vdW-DF2": -1.78, "r²SCAN+rVV10": -1.92, "optB88-vdW": -1.86, "RPBE": -0.43}, {"member": "Ni₂Al₃(10-11)", "rev-vdW-DF2": -2.5, "r²SCAN+rVV10": -2.6, "optB88-vdW": -2.63, "RPBE": -1.48}, {"member": "RhAl(110)", "rev-vdW-DF2": -2.04, "r²SCAN+rVV10": -2.26, "optB88-vdW": -2.09, "RPBE": -0.64}, {"member": "RuAl(100)", "rev-vdW-DF2": -2.35, "r²SCAN+rVV10": -2.45, "optB88-vdW": -2.45, "RPBE": -1.2}, {"member": "RuAl(110)", "rev-vdW-DF2": -2.57, "r²SCAN+rVV10": -2.9, "optB88-vdW": -2.58, "RPBE": -0.98}, {"member": "η₂-CuAl(001)", "rev-vdW-DF2": -2.23, "r²SCAN+rVV10": -2.4, "optB88-vdW": -2.33, "RPBE": -1.12}], "agreement": {"margin": 0.05, "all methods but RPBE": {"on_each_member's_sign": {"agree": 13, "disagree": 0}, "on_each_pair's_order": {"agree": 68, "disagree": 1, "too_close_to_tell": 9}}, "all methods": {"on_each_member's_sign": {"agree": 13, "disagree": 0}, "on_each_pair's_order": {"agree": 57, "disagree": 9, "too_close_to_tell": 12}}, "r²SCAN+rVV10 against rev-vdW-DF2": {"on_each_member's_sign": {"agree": 13, "disagree": 0}, "on_each_pair's_order": {"agree": 69, "disagree": 1, "too_close_to_tell": 8}, "mean_difference": -0.152, "mean_absolute_difference_as_percent_of_the_mean_size": 6.9, "mean_absolute_difference_in_changes_between_members_as_percent_of_their_mean_size": 26.5}, "optB88-vdW against rev-vdW-DF2": {"on_each_member's_sign": {"agree": 13, "disagree": 0}, "on_each_pair's_order": {"agree": 73, "disagree": 0, "too_close_to_tell": 5}, "mean_difference": -0.0623, "mean_absolute_difference_as_percent_of_the_mean_size": 2.8, "mean_absolute_difference_in_changes_between_members_as_percent_of_their_mean_size": 14.0}, "RPBE against rev-vdW-DF2": {"on_each_member's_sign": {"agree": 13, "disagree": 0}, "on_each_pair's_order": {"agree": 63, "disagree": 7, "too_close_to_tell": 8}, "mean_difference": 1.27, "mean_absolute_difference_as_percent_of_the_mean_size": 57.9, "mean_absolute_difference_in_changes_between_members_as_percent_of_their_mean_size": 61.8}}}]}